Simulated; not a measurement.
{"formula": "YPt3Cu2", "space_group": "P6/mmm", "property": "optical response and colour of a metal", "method": {"name": "r²SCAN", "program": "dft", "known_error": "In our tests on 21 metals, its reflectance near 633 nm missed the measured one by 4 percentage points in the median, but by 19 to 28 in copper, TiN and AuAl₂, and in an earlier test by 38 in VN."}, "notes": ["The spectrum is that of independent particles, without local fields or spin–orbit coupling. The free electrons' damping isn't calculated, but taken as 0.1 eV. The transitions between bands are smeared by 0.1 eV, and their lifetimes, which would smooth peaks and dips, are left out.", "A reflectance is a flat surface's at normal incidence, and the colour is that of its mirror reflection in daylight. They and ε are means over polarisations. The film is free-standing and has that mean ε, and the sunlight is AM1.5G. The sphere is far smaller than the wavelength, and a value for a range is a mean over photon energy.", "r²SCAN puts the filled d bands of Cu too high, so any transitions from them begin too low, in a true metal by some tenths of an eV.", "The lowest plasmon is taken as the first energy at which ε₁ rises through zero with an ε₂ under 2, or under 5 if that zero is sharp."], "structure": {"cell": {"a": 5.348, "c": 4.05}, "sites": [["Y", "1a", 0, 0, 0], ["Pt", "3g", 0.5, 0, 0.5], ["Cu", "2c", "1/3", "2/3", 0]], "relaxed_in": "r²SCAN", "starting_structure": "a calculated one from the Open Quantum Materials Database"}, "values": {"unscreened_plasma_energy_of_free_electrons_eV": 4.46, "least_unscreened_plasma_energy_over_polarisations_eV": 4.12, "polarisation_of_plasmon_and_onset": "along c", "lowest_plasmon_eV": null, "interband_onset_eV": null, "reflectance_percent": {"450 nm": 66, "550 nm": 60, "633 nm": 63, "650 nm": 62}, "permittivity_at_633_nm": {"ε1": -5.0, "ε2": 26}, "interband_ε2": {"0.5 eV": 34, "0.75 eV": 42, "1 eV": 47, "1.25 eV": 36, "1.5 eV": 29, "2 eV": 25, "3 eV": 10, "5 eV": 4.0}, "plasmonic_quality_−ε1/ε2_at_633_nm": 0.19, "colour_CIELAB": {"L*": 82, "a*": 2, "b*": -3, "C*": 4}, "sunlight_absorbed_by_an_opaque_piece_percent": 37, "daylight_through_a_10_nm_film_percent": 20, "width_of_hyperbolic_range_eV": 0.0, "absorption_of_a_small_sphere_in_water_um2_per_um3": {"400 to 700 nm": 15, "700 to 1350 nm": 4.4}, "mean_interband_ε2_from_800_to_2500_nm": 39}, "ground_state": {"method": "r²SCAN", "program": "dft", "energy_above_hull_meV_per_atom": 54, "magnetic_order": "none"}, "notes_on_the_results": {"notes": ["The free electrons' plasma energy is 4.46 eV (4.1 across c and 5.1 along c). The plasmon is given for light polarised along c, where the crystal conducts best. That polarisation's ε₁ first rises through zero at 0.76 eV, but with an ε₂ of 52 that is too damped to count as a plasmon. That polarisation has no plasmon up to 24 eV.", "Up to 8 eV, the mean ε₂ of the transitions between bands has local peaks of 51 at 0.9 eV and 5.8 at 6.9 eV. For light polarised along c, the ε₂ of the transitions between bands is already over 1 at 0.3 eV, the lowest energy that is looked at, so no onset is given.", "At 633 nm, by axis, ε is 0.71 + 27i across c and −16 + 24i along c. Depending on the polarisation, it reflects 58% across c and 71% along c, a contrast of 13 points.", "Between 0.5 and 5 eV, a small sphere of it in water absorbs with its most prominent peak at 4.87 eV, where its cross-section for each volume is 108 μm² per μm³ and ε is −1.9 + 4.0i for the polarisation that absorbs most. The sphere's plasmon needs ε₁ near −3.5 and a small ε₂.", "From 1.54 eV to 1.98 eV, ε₁ is negative for one polarisation and positive for another, and that is the widest of several such stretches. But to count as hyperbolic it has to be larger in size than ε₂ in both, and no such range is 0.05 eV wide. Within that stretch it comes nearest at 1.72 eV, where ε is 5.9 + 23i across c and −16 + 33i along c."]}, "run_times": {"this_property": ["r²SCAN single point with independent-particle optics (6 atoms, 704 k-points, 103 bands, k·p interpolation between the k-points): 52 s on 4 vCPUs (Intel Xeon)."]}}